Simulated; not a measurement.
{"material": "amorphous SiO₂/largely crystalline HfO₂ with an oxide layer of 50% Ba and 50% Y, at 3.6×10¹⁴ cations/cm²", "family": "thinner and thicker dipole layers between amorphous silica and largely crystalline hafnia", "design": {"dopant": "Y", "codopant": "Ba", "share": 50, "cations": 4}, "added_cations_1e14_per_cm2": {"Ba": 1.81, "Y": 1.81}, "method": "Learned potentials made this structure. NEP89 quenched the two films, and PET-MAD relaxed them, and then, with every mass set to 25 u, melted the middle of the stack at 5000 K, held it at 3200 K for 4.5 ps, cooled it to 1400 K in 9 ps and then to 100 K, and relaxed it. r²SCAN at 500 eV (PAW, Γ point, dipole correction) then relaxed it for up to 12 steps, towards 0.12 eV/Å. Atoms tagged 0 stayed where the potentials put them, and those tagged 2 moved as one body. The undoped stacks' and crystalline oxides' values were calculated beforehand in the DFT code, with the same PAW files. A threshold shift is the vacuum step of a blank, which is the same stack with a layer of HfO₂, less this stack's. The blank's layer has as many cations as this one. What HSE06 adds to the blank is taken from a blank with eight. No cell was tested for whether bonds still join the silica to the hafnia.", "check_against_measurements": "At this dose the method failed its check. With La, Al and Y, mean shifts from the blank were 0.165 V off, where predicting no shift gives 0.166, though the three came out in the measured order. From the stack with no layer, which wasn't the check's zero, they were 0.05 V off. The measured values were interpolated or scaled from other doses, and the other elements and quantities are unchecked at this one. No measured shift was compared for Ba. Measured with Y alone, in other stacks: −0.14 V for 0.1 nm of its oxide, and −0.22 V for 0.7 nm (Zheng et al., IEEE Transactions on Electron Devices, 2022).", "limits": "There is no silicon channel, gate metal or fixed charge, and the layer was put at the interface by hand. The potentials have no explicit long-range electrostatics. PET-MAD's energies favour large dipoles more than r²SCAN's do, so it probably exaggerates differences between layers. The slab's free faces can set its gap. The melt's height is fixed by an assumed volume for each oxide, which the added thickness mostly repeats.", "note": "This is one small glass. Its step scatters from glass to glass by 0.6 to 1.2 V, depending on the layer, so only the mean of many is a prediction. A state's shares are as the DFT code divides it among the atoms, and another division would give other shares.", "zero_of_the_shifts": "The blank only adds HfO₂ to HfO₂, which should shift nothing, yet its vacuum step lies 0.21 ± 0.05 V from that of the stack with no layer, for an unknown cause. So the zero of these shifts is unsure by about that much, and those from the blank were mostly more negative than the measured ones.", "threshold_shift_of_all_cells_V": {"mean": -0.535, "standard_error": 0.074, "cells": 128, "mean_from_the_stack_with_no_layer": -0.322}, "r2SCAN": {"vacuum_step_hafnia_less_silica_eV": -0.211, "slab_gap_eV": 3.495, "highest_filled_state_shares": {"Si": 0.0, "O": 0.95, "Hf": 0.05, "Ba": 0.0, "Y": 0.0}, "lowest_empty_state_shares": {"Si": 0.28, "O": 0.58, "Hf": 0.07, "Ba": 0.03, "Y": 0.04}, "threshold_shift_V": -1.135, "largest_force_left_eV_per_angstrom": 0.076, "dopants": {"Ba": {"effective_coordination_number": 5.71, "oxygen_bond_angstrom": 2.778, "share_of_its_oxygens_on_Si": 0.77, "share_of_its_oxygens_on_Hf": 0.54}, "Y": {"effective_coordination_number": 4.76, "oxygen_bond_angstrom": 2.226, "share_of_its_oxygens_on_Si": 0.56, "share_of_its_oxygens_on_Hf": 0.56}}, "Si_O_Si_bridges": 40, "oxygens_on_one_Si": 15, "O_O_bonds": 0}, "structure_from_the_learned_potentials": {"cell_angstrom": [10.5, 10.5, 28.0], "elements": "Si O Si O O Si Si O Si O O O O Si O Si O O O O Si O Si O O Si Si Si O O O O Si O O Si O O O Si O O O Si O Si O O O O O O O Si Si O O O O O O O Si Si Si O Si O O Si O O Hf Hf Hf Hf Hf O O O Hf Hf O Hf Hf O O O O O O Hf O O O O O O Hf Hf O Hf O O O O O O Hf O O O Hf O Hf O Hf Hf O O O O O Hf O Hf O O O O O Hf Hf O Hf Hf O O O O O O O O O Ba Y O O Y O Ba O", "tags": "111100101001000000000101111000010101001010100010101100110001111111110011222122222111221121121212111112121112121222121121221212121221122121112122111111111", "positions_angstrom": [[7.328, 4.823, 9.016], [2.287, 2.46, 11.577], [0.761, 8.479, 14.804], [1.675, 8.102, 13.491], [0.617, 8.298, 5.702], [5.634, 7.336, 8.382], [5.465, 4.107, 11.285], [6.863, 6.361, 8.832], [3.26, 7.729, 13.293], [8.092, 10.269, 7.778], [0.619, 5.64, 5.837], [4.798, 7.674, 9.72], [3.835, 1.949, 5.211], [0.667, 4.243, 6.667], [4.625, 6.351, 7.556], [8.202, 0.136, 6.184], [4.425, 3.103, 7.453], [7.179, 9.641, 5.372], [0.771, 4.534, 8.266], [8.822, 2.155, 8.412], [4.677, 1.736, 8.291], [6.29, 3.925, 9.953], [8.435, 2.931, 7.045], [3.181, 7.465, 11.696], [8.19, 2.823, 12.752], [3.829, 6.638, 10.522], [2.418, 1.703, 10.212], [1.352, 7.004, 6.298], [7.817, 1.752, 6.061], [5.42, 7.312, 5.21], [9.778, 3.491, 6.345], [8.781, 9.723, 12.414], [3.579, 0.453, 5.854], [10.105, 1.449, 11.713], [2.006, 3.444, 6.235], [5.308, 3.469, 17.807], [9.753, 10.49, 5.703], [1.272, 7.04, 7.931], [4.708, 4.83, 17.073], [5.799, 8.831, 5.776], [2.274, 10.493, 10.28], [2.869, 7.014, 5.749], [1.212, 1.69, 9.058], [7.788, 0.97, 8.826], [6.238, 1.427, 8.615], [0.658, 9.84, 6.199], [8.693, 4.763, 9.845], [2.009, 0.063, 5.645], [0.278, 6.18, 10.315], [0.725, 9.852, 7.808], [7.915, 0.606, 10.377], [5.539, 1.074, 14.212], [3.978, 0.544, 7.432], [3.627, 3.347, 6.057], [9.549, 5.414, 11.073], [10.209, 9.978, 10.11], [5.976, 8.555, 7.369], [4.214, 4.76, 5.458], [7.401, 4.099, 7.568], [3.718, 6.44, 14.157], [8.666, 6.341, 12.011], [3.95, 2.004, 9.704], [9.79, 2.768, 12.598], [1.245, 5.88, 9.059], [9.234, 0.155, 11.223], [4.721, 5.486, 11.273], [0.949, 0.054, 9.249], [10.256, 4.219, 11.983], [4.566, 9.791, 5.294], [4.319, 6.324, 5.954], [0.625, 10.107, 14.768], [2.761, 5.816, 9.647], [6.833, 4.374, 21.258], [9.421, 2.621, 22.357], [4.17, 9.623, 22.35], [2.744, 0.974, 17.541], [9.423, 9.62, 22.354], [8.274, 0.874, 22.782], [5.424, 6.122, 20.774], [2.702, 6.123, 20.969], [1.587, 4.374, 21.261], [5.644, 6.22, 18.564], [1.625, 7.68, 15.955], [0.074, 2.721, 18.667], [9.42, 6.12, 22.356], [5.464, 4.377, 22.733], [9.585, 7.885, 18.628], [1.22, 4.379, 19.048], [0.214, 7.876, 22.723], [4.59, 7.559, 17.367], [3.553, 10.323, 15.978], [1.587, 7.874, 21.253], [10.05, 5.467, 16.637], [8.272, 4.374, 22.785], [6.576, 7.909, 19.17], [0.213, 4.369, 22.731], [9.264, 10.33, 16.838], [1.432, 1.17, 19.149], [2.66, 8.326, 17.533], [10.155, 1.216, 15.557], [1.197, 2.03, 16.694], [6.836, 7.869, 21.255], [4.168, 2.339, 17.889], [2.7, 2.626, 20.973], [6.639, 0.731, 19.099], [3.688, 9.874, 18.534], [5.52, 3.323, 12.605], [0.175, 2.616, 20.775], [8.309, 4.544, 16.899], [7.954, 6.12, 20.963], [7.068, 6.104, 17.187], [5.421, 2.632, 20.773], [6.837, 0.874, 21.255], [2.7, 9.624, 20.961], [10.19, 9.76, 18.628], [5.463, 0.875, 22.722], [7.776, 1.13, 17.446], [5.622, 9.584, 18.637], [8.274, 7.867, 22.782], [9.078, 4.503, 18.806], [7.949, 2.625, 20.968], [3.023, 7.877, 22.78], [9.229, 1.066, 18.986], [4.17, 2.625, 22.359], [1.701, 7.434, 18.974], [1.584, 0.873, 21.255], [1.313, 9.815, 17.491], [3.023, 0.872, 22.78], [4.121, 9.06, 13.568], [0.172, 9.625, 20.769], [5.464, 7.874, 22.726], [5.303, 9.852, 15.071], [6.871, 2.626, 14.174], [3.023, 4.377, 22.79], [4.172, 6.124, 22.359], [10.459, 6.076, 18.64], [5.423, 9.619, 20.766], [6.625, 2.864, 17.007], [9.276, 2.656, 16.981], [6.058, 4.274, 19.057], [0.179, 6.119, 20.776], [0.086, 2.579, 14.023], [0.214, 0.869, 22.729], [7.946, 9.621, 20.972], [7.13, 4.498, 14.991], [1.054, 5.255, 14.571], [5.59, 6.152, 15.382], [8.139, 1.423, 15.154], [9.9, 7.661, 14.627], [8.246, 7.948, 13.366], [6.371, 10.153, 16.814], [2.58, 0.689, 13.248], [6.423, 8.078, 14.639]]}, "structure_after_r2SCAN": {"cell_angstrom": [10.5, 10.5, 28.0], "elements": "Si O Si O O Si Si O Si O O O O Si O Si O O O O Si O Si O O Si Si Si O O O O Si O O Si O O O Si O O O Si O Si O O O O O O O Si Si O O O O O O O Si Si Si O Si O O Si O O Hf Hf Hf Hf Hf O O O Hf Hf O Hf Hf O O O O O O Hf O O O O O O Hf Hf O Hf O O O O O O Hf O O O Hf O Hf O Hf Hf O O O O O Hf O Hf O O O O O Hf Hf O Hf Hf O O O O O O O O O Ba Y O O Y O Ba O", "tags": "111100101001000000000101111000010101001010100010101100110001111111110011222122222111221121121212111112121112121222121121221212121221122121112122111111111", "positions_angstrom": [[7.28, 4.811, 9.019], [2.257, 2.444, 11.564], [0.524, 8.544, 14.751], [1.461, 8.218, 13.434], [0.617, 8.298, 5.702], [5.634, 7.336, 8.382], [5.335, 4.115, 11.237], [6.863, 6.361, 8.832], [3.048, 7.824, 13.288], [8.092, 10.269, 7.778], [0.619, 5.64, 5.837], [4.78, 7.678, 9.715], [3.835, 1.949, 5.211], [0.667, 4.243, 6.667], [4.625, 6.351, 7.556], [8.202, 0.136, 6.184], [4.425, 3.103, 7.453], [7.179, 9.641, 5.372], [0.771, 4.534, 8.266], [8.822, 2.155, 8.412], [4.677, 1.736, 8.291], [6.166, 3.963, 9.903], [8.435, 2.931, 7.045], [3.105, 7.541, 11.689], [8.026, 2.887, 12.777], [3.779, 6.689, 10.547], [2.415, 1.67, 10.214], [1.352, 7.004, 6.298], [7.817, 1.752, 6.061], [5.42, 7.312, 5.21], [9.778, 3.491, 6.345], [8.707, 9.69, 12.396], [3.579, 0.453, 5.854], [9.989, 1.476, 11.786], [2.006, 3.444, 6.235], [4.97, 3.491, 17.859], [9.753, 10.49, 5.703], [1.272, 7.04, 7.931], [4.381, 4.838, 17.099], [5.799, 8.831, 5.776], [2.258, 10.47, 10.257], [2.869, 7.014, 5.749], [1.204, 1.692, 9.062], [7.788, 0.97, 8.826], [6.238, 1.427, 8.615], [0.658, 9.84, 6.199], [8.62, 4.714, 9.878], [2.009, 0.063, 5.645], [0.202, 6.162, 10.3], [0.725, 9.852, 7.808], [7.883, 0.608, 10.375], [5.271, 1.152, 14.299], [3.978, 0.544, 7.432], [3.627, 3.347, 6.057], [9.465, 5.421, 11.081], [10.185, 10.024, 10.124], [5.976, 8.555, 7.369], [4.214, 4.76, 5.458], [7.401, 4.099, 7.568], [3.475, 6.539, 14.172], [8.561, 6.373, 11.979], [3.934, 1.992, 9.695], [9.624, 2.803, 12.649], [1.212, 5.885, 9.071], [9.186, 0.159, 11.243], [4.677, 5.541, 11.307], [0.93, 0.062, 9.25], [10.14, 4.239, 12.028], [4.566, 9.791, 5.294], [4.319, 6.324, 5.954], [0.331, 10.157, 14.784], [2.717, 5.84, 9.685], [6.456, 4.397, 21.333], [9.044, 2.644, 22.432], [3.793, 9.646, 22.424], [2.414, 0.983, 17.614], [9.046, 9.644, 22.429], [7.897, 0.898, 22.857], [5.047, 6.145, 20.849], [2.326, 6.146, 21.044], [1.21, 4.397, 21.336], [5.286, 6.236, 18.622], [1.378, 7.753, 15.911], [-0.269, 2.744, 18.747], [9.043, 6.143, 22.431], [5.088, 4.4, 22.808], [9.269, 7.939, 18.705], [0.859, 4.401, 19.124], [-0.163, 7.899, 22.798], [4.262, 7.55, 17.374], [3.281, 10.376, 16.032], [1.21, 7.897, 21.328], [9.716, 5.525, 16.714], [7.896, 4.397, 22.86], [6.198, 7.924, 19.241], [-0.164, 4.392, 22.806], [8.96, 10.383, 16.898], [1.074, 1.156, 19.215], [2.342, 8.337, 17.561], [9.858, 1.252, 15.626], [0.886, 2.051, 16.77], [6.459, 7.892, 21.33], [3.835, 2.355, 17.941], [2.323, 2.649, 21.048], [6.297, 0.752, 19.167], [3.348, 9.871, 18.588], [5.364, 3.28, 12.524], [-0.202, 2.639, 20.85], [7.99, 4.566, 16.975], [7.578, 6.143, 21.038], [6.735, 6.114, 17.268], [5.044, 2.655, 20.848], [6.46, 0.897, 21.33], [2.323, 9.648, 21.036], [9.891, 9.809, 18.682], [5.086, 0.898, 22.797], [7.445, 1.155, 17.521], [5.286, 9.614, 18.714], [7.897, 7.89, 22.857], [8.727, 4.53, 18.868], [7.572, 2.649, 21.043], [2.646, 7.901, 22.855], [8.883, 1.093, 19.056], [3.794, 2.648, 22.434], [1.378, 7.416, 18.979], [1.207, 0.897, 21.33], [1.0, 9.827, 17.518], [2.646, 0.895, 22.856], [3.881, 9.167, 13.595], [-0.205, 9.648, 20.844], [5.087, 7.897, 22.801], [5.043, 9.913, 15.13], [6.639, 2.671, 14.162], [2.646, 4.4, 22.865], [3.795, 6.147, 22.434], [10.11, 6.117, 18.72], [5.046, 9.643, 20.841], [6.313, 2.889, 17.108], [8.958, 2.685, 17.04], [5.684, 4.3, 19.124], [-0.198, 6.142, 20.851], [-0.122, 2.622, 14.091], [-0.163, 0.892, 22.804], [7.569, 9.644, 21.048], [6.812, 4.508, 15.037], [0.764, 5.348, 14.666], [5.308, 6.23, 15.451], [7.866, 1.479, 15.175], [9.688, 7.677, 14.565], [8.009, 7.96, 13.339], [6.072, 10.163, 16.891], [2.348, 0.813, 13.383], [6.179, 8.135, 14.655]]}, "run_times": ["melt and quench of 2 cells with the learned potential PET-MAD, 64 runs (153 atoms): 1,870 to 5,090 s each on 4 vCPUs (AMD EPYC, Intel Xeon).", "r²SCAN relaxation, 128 runs (153 atoms): 103 to 1,250 s each on 16 vCPUs (AMD EPYC, Intel Xeon).", "HSE06 single point, 4 runs (153 atoms): 381 to 768 s each on 16 vCPUs (AMD EPYC, Intel Xeon)."]}